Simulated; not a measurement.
{"formula": "EuRh2P2", "space_group": "I4/mmm", "property": "plasma frequency and Fermi velocity", "method": {"name": "r²SCAN", "program": "The DFT code and BoltzTraP2 26.3.1", "known_error": "In our tests on 28 metals, its plasma frequencies missed the measured ones by 13% in the median and were mostly too high, most of all in the magnets Fe and FeSn, at 1.7 and 2.6 times the measured."}, "notes": ["BoltzTraP2 interpolated the bands from 780 irreducible k-points. The sums over the Fermi surface are at 300 K, without spin–orbit coupling. The plasma frequency is Drude's, unscreened. All electrons are taken to have one mean free path λ, which isn't calculated. Correlations that make electrons heavier are left out.", "r²SCAN puts europium's filled 4f states too high, so the real crystal may be a semiconductor, with no Fermi surface.", "These are the figures of the magnetic order that is given, and can change much with that order.", "The remaining notes are on the crystal's structure and ground state.", "A real form can lie above another if it is made at high pressure or temperature. DFT can also misrank two forms, as r²SCAN puts rutile above anatase, and hcp Co above bcc.", "r²SCAN can make the volume of a compound of divalent Eu 5% too small.", "r²SCAN puts europium's filled 4f states too high, which often closes a gap.", "r²SCAN can choose the wrong magnetic order in a metal."], "structure": {"cell": {"a": 4.014, "c": 9.911}, "sites": [["Eu", "2a", 0, 0, 0], ["Rh", "4d", 0, 0.5, 0.25], ["P", "4e", 0, 0, 0.3846]], "relaxed_in": "r²SCAN", "starting_structure": "a calculated one from the Materials Project"}, "values": {"plasma_frequency_eV": 2.79, "rms_fermi_velocity_1e5_m_per_s": 2.38, "resistivity_times_mean_free_path_1e-16_ohm_m2": 17.2, "lowest_plasma_frequency_eV": 2.35, "highest_plasma_frequency_eV": 3.51, "resistivity_times_mean_free_path_along_best_axis_1e-16_ohm_m2": 12.2, "resistivity_times_mean_free_path_along_worst_axis_1e-16_ohm_m2": 21.7}, "ground_state": {"method": "r²SCAN", "program": "dft", "energy_above_hull_meV_per_atom": 70, "magnetic_order": "antiferromagnetic"}, "notes_on_the_results": {"notes": ["The plasma frequency is 2.35 eV in the ab plane and 3.51 along c, with a root mean square of 2.79. On their own k-mesh, these sums have 0.84 states per eV and atom at the Fermi level.", "The resistivity times λ is 21.7 × 10⁻¹⁶ Ω m² in the ab plane and 12.2 along c, with a harmonic mean of 17.2.", "The remaining notes are on the crystal's structure and ground state.", "The crystal lies 70 meV per atom above another structure of this formula, one built by analogy with a form of EuIr₂P₂, in space group P3_221."]}, "run_times": {"this_property": ["r²SCAN single point with band energies, 8 runs (10 atoms, 576 k-points, spin-polarised): from 16 s (bands at 56 k-points) to 43 s (bands at 315 k-points) on 16 vCPUs (AMD EPYC), summing to 4.0 min.", "BoltzTraP2, band interpolation and Boltzmann transport, 4 runs (10 atoms, 18 bands): from 7 s (315 irreducible k-points) to 11 s (780 irreducible k-points) on 4 vCPUs, summing to 37 s.", "Together these used 67 vCPU-minutes."]}}